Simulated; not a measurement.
{"formula": "AgZn2", "space_group": "Fd-3m", "property": "orbital make-up of the electronic states", "method": {"name": "r²SCAN, with Löwdin's projections of the states", "program": "our DFT code", "known_error": "In our tests on 61 crystals, our DFT code and VASP agreed within 0.05 eV on a centre and 1 point on a share nine times in ten, but another choice of orbitals often changes a share by 10 to 60% of itself, and typically moves a centre by 0.1 eV, or by 0.3 for an early metal's d and 0.7 for a metal's p."}, "notes": ["Our DFT code projects the states on free atoms' orbitals, made orthogonal by Löwdin's method, and our own script averages over energy, so counts and shares are approximate.", "A shell's centre is the mean energy of the middle 80% of its filled states, over all its element's atoms, and its marks are the means around their 10% and 90% points. Its count includes its share of the bonds, so a formally empty shell has one too.", "In our tests against measurement (in arXiv:1505.05245 and arXiv:2007.11150), r²SCAN put the d states of Zn and Cd 1.6 to 3.2 eV too high.", "Energies are from the Fermi level, and states are counted down to −12 eV, or −17 for Zn 3d. A shell may have gaps between its marks, so its centre is a mean and needn't be a level. Weight in a distant band can pull a mark far out, and the centre too.", "Densities of states are of both spins, and are converged to about 5%, except beside narrow peaks and in dips. Those at the Fermi level are averaged over about 0.1 eV, so beside a steep edge they take in its tail."], "caution": "Some of these results are doubtful; see the notes after them.", "structure": {"origin_choice": 2, "cell": {"a": 7.11}, "sites": [["Ag", "8a", 0.125, 0.125, 0.125], ["Zn", "16d", 0.5, 0.5, 0.5]], "relaxed_in": "r²SCAN", "starting_structure": "a calculated one from the Open Quantum Materials Database"}, "values": {"filled_shells": {"Ag 4d": {"electrons_per_atom": 9.9, "centre_eV": -5.07, "lower_mark_eV": -6.2, "upper_mark_eV": -4.1}, "Zn 3d": {"electrons_per_atom": 10.0, "centre_eV": -8.05, "lower_mark_eV": -8.7, "upper_mark_eV": -7.4}}, "states_at_the_fermi_level_per_eV_per_atom": 0.18, "mean_states_per_eV_per_atom_in_ranges_from_the_fermi_level": {"−1.5 to 0 eV": 0.27, "−0.3 to 0 eV": 0.19, "0 to 0.3 eV": 0.17, "0 to 1.5 eV": 0.19}, "shares_at_the_fermi_level_percent": {"Ag 4d": 6, "Zn 3d": 1, "the rest": 93}, "states_at_the_fermi_level_per_eV_per_atom_of_its_element": {"Ag 4d": 0.03, "Zn 3d": 0.004}}, "ground_state": {"method": "r²SCAN", "program": "our DFT code", "energy_above_hull_meV_per_atom": 0, "magnetic_order": "none"}, "notes_on_the_results": {"notes": ["Within 1.5 eV of the Fermi level the density of states, per eV and atom and averaged over about 0.1 eV, is highest (0.32) at −0.80 eV. Within 1.5 eV of the Fermi level it is lowest (0.11) at +0.50 eV.", "The rest of the states lies in shells that aren't named, such as most elements' outer s, or in no orbital, as between the atoms. At the Fermi level it is so large that the named shells are a poor description. Most metals' empty p shells aren't projected on, so their neighbours' counts and shares take in part of that weight."]}, "run_times": {"this_property": ["Our DFT code, r²SCAN single point with density of states (6 atoms, 9×9×9 k-mesh, 16×16×16 k-mesh for the density of states): 16 s on 4 vCPUs (Intel Xeon)."]}}